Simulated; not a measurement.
{"formula": "Rh2CuAl4", "space_group": "P4/mmm", "property": "relaxed structure and formation energy", "method": {"name": "r²SCAN", "program": "dft", "known_error": "On alloys and other crystals with few anions or none in our tests, it missed measured formation enthalpies by 0.05 eV per atom and volumes by 1.5% on average. Its competing phases and elements may have used any of our builds. Put on one zero, their energies agreed within 0.13 meV per atom in nine of ten, but about one magnetic run in fifty ended in another state."}, "notes": ["A learned potential took the relaxation's first steps, and DFT finished it. No distortion of lower symmetry was looked for, except any that an order of spins or orbitals brings, so the crystal may be unstable against one.", "The hull is built from a list of measured and predicted phases of these elements, in the same method. Most of those were relaxed by a learned potential and then loosely by DFT, which in a few left the potential's cell as it was.", "In our tests the cohesive energies of 22 transition metals missed by 0.4 eV per atom on average, and a compound carries its elements' errors in proportion.", "The states at the Fermi level are averaged over about 0.1 eV.", "A label such as Rh1 counts that element's sites, in the structure's order.", "The formation energy is relative to fcc Rh, fcc Cu and fcc Al.", "Our list of phases has no other structure of this formula, so none was compared."], "structure": {"cell": {"a": 4.161, "c": 5.896}, "sites": [["Rh", "1a", 0, 0, 0], ["Rh", "1d", 0.5, 0.5, 0.5], ["Cu", "1b", 0, 0, 0.5], ["Al", "4i", 0, 0.5, 0.2406]], "relaxed_in": "r²SCAN", "before_relaxation": {"source": "a calculated one from the Alexandria database", "space_group": "P4/mmm", "cell": {"a": 4.193, "c": 5.961}, "sites": [["Rh", "1a", 0, 0, 0], ["Rh", "1d", 0.5, 0.5, 0.5], ["Cu", "1b", 0, 0, 0.5], ["Al", "4i", 0, 0.5, 0.2398]]}}, "values": {"formation_energy_eV_per_atom": -0.7, "energy_above_hull_meV_per_atom": 107, "cohesive_energy_eV_per_atom": 4.86, "band_gap_eV": 0.0, "states_at_fermi_level_per_eV_per_atom": 0.4, "unenhanced_sommerfeld_coefficient_mJ_per_K2_per_mol_of_atoms": 0.94, "density_g_per_cm3": 6.14, "volume_Å3_per_atom": 14.59, "magnetic_order": "none", "dimensions_of_bonding": 3, "is_polar": false, "nearest_neighbours_Å": {"Rh–Al": 2.52, "Cu–Al": 2.58}, "neighbours": {"Rh1": "8 Al at 2.52 Å and 2 Cu at 2.95 Å", "Rh2": "8 Al at 2.58 Å and 4 Cu at 2.94 Å [distorted cuboctahedron]", "Cu": "8 Al at 2.58 Å and 6 Rh (4 at 2.94 and 2 at 2.95 Å)", "Al": "4 Rh (2 at 2.52 and 2 at 2.58 Å), 2 Cu at 2.58 Å and 5 Al (1 at 2.84 and 4 at 2.94 Å)"}, "lowest_mixture_of_other_formulas": [{"formula": "RhCuAl2", "space_group": "Cmme", "share_of_atoms": 0.571, "formation_energy_eV_per_atom": -0.754, "structure_is_by_analogy": true}, {"formula": "Rh2Al5", "space_group": "P6_3/mmc", "share_of_atoms": 0.333, "formation_energy_eV_per_atom": -0.797, "structure_is_from": "the Materials Project"}, {"formula": "RhAl", "space_group": "Pm-3m", "share_of_atoms": 0.095, "formation_energy_eV_per_atom": -1.167, "structure_is_from": "the Materials Project"}], "energy_above_that_mixture_meV_per_atom": 107}, "notes_on_the_results": {"notes": ["No lower state came from starting with parallel spins."]}, "run_times": {"relaxation_and_ground_state": ["The learned potential PET-MAD, first guess at the structure, which DFT may not use (7 atoms): 9 s on 4 vCPUs (AMD EPYC).", "r²SCAN single point, 5 runs (7 atoms): from 5 s (96 k-points, spin-polarised) to 15 s (864 k-points) on 4 vCPUs (AMD EPYC), summing to 41 s.", "r²SCAN relaxation (7 atoms, 392 k-points, 5 steps): 8 s on 4 vCPUs (AMD EPYC).", "r²SCAN relaxation (7 atoms, 864 k-points, 4 steps): 8 s on 16 vCPUs (AMD EPYC).", "r²SCAN single point with band energies (7 atoms, 490 k-points, bands at 207 k-points): 12 s on 4 vCPUs (AMD EPYC).", "Together these used 6.8 vCPU-minutes."]}}